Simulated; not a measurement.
{"formula": "Cs2Be2F7", "space_group": "C2/m", "property": "band gap", "method": {"name": "HSE06, without phonons or spin–orbit coupling", "program": "dft", "known_error": "In our tests HSE06 and r²SCAN disagreed on which magnets are half-metals, as on Co₂MnSi and Co₂FeSi, and we have no test of one spin's gap against measurement."}, "notes": ["HSE06 exaggerates a metal's splitting of the spins, and can make a half-metal of one that really has no such gap, or no moments.", "The calculation keeps the crystal's symmetry, so it could miss a gap that needs orbitals or charges to order, or atoms to pair.", "The remaining notes are on the crystal's structure and ground state.", "r²SCAN can give a metal moments that are too large, or that the real one lacks, and can choose the wrong order."], "caution": "The crystal's structure or ground state is in some doubt; see the notes after the results.", "structure": {"cell": {"a": 8.011, "b": 8.935, "c": 5.205, "beta": 94.81}, "sites": [["Cs", "4g", 0, 0.2575, 0], ["Be", "4i", 0.1998, 0, 0.5513], ["F", "2c", 0, 0, 0.5], ["F", "4i", 0.2414, 0, 0.8384], ["F", "8j", 0.2252, 0.3684, 0.5933]], "relaxed_in": "r²SCAN", "starting_structure": "a calculated one from the Alexandria database"}, "values": {"band_gap_eV": 0.0, "gap_of_one_spin_eV": 9.56, "sizes_of_the_largest_moments_within_atomic_spheres_μB": {"F": 0.23}}, "ground_state": {"method": "r²SCAN", "program": "dft", "energy_above_hull_meV_per_atom": 59, "band_gap_eV": 0.0, "magnetic_order": "ferromagnetic", "kind_of_order_is_decided_in_this_method": false}, "notes_on_the_results": {"notes": ["The bands touch, cross or nearly do, so any gap is under 0.05 eV.", "The band edges aren't followed once the gap has closed, so how far the bands overlap or have crossed is unknown.", "It is a half-metal in HSE06: the majority spin has a gap of 9.56 eV, with the Fermi level about 1.6 eV above the gap's lower edge.", "In r²SCAN it is a half-metal too.", "The remaining notes are on the crystal's structure and ground state.", "The magnetic order is undecided, since the lowest states are too close to rank with confidence.", "The crystal's carriers and moments are those of holes in its anions' p bands. A functional without exact exchange spreads such holes too far, and so can a hybrid on the same symmetric structure. A real crystal would probably trap them, on single anions or in bonds between two, and not be a magnetic metal."]}, "run_times": {"this_property": ["HSE06 single point with band energies (11 atoms, 75 k-points, bands at 8 k-points, spin-polarised): 41 s on 16 vCPUs (Intel Xeon)."]}}